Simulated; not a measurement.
{"formula": "InGaCl4", "space_group": "Pnma", "property": "lattice thermal conductivity", "of": {"temperature_K": 300}, "method": {"name": "harmonic phonons by finite displacements in r²SCAN+rVV10", "program": "Our DFT code for the forces and phonopy 4.13 for the interpolation, with our own scripts for the force constants and sums", "known_error": "In our tests of r²SCAN, 11 of 136 crystals with a measured structure had an imaginary mode, and in 7 crystals whose lowest mode was at 20i to 73i cm⁻¹, VASP's lay within 9 cm⁻¹ of it."}, "notes": ["Wavevectors q are in the reciprocal axes of the conventional cell.", "The remaining notes are on the crystal's structure and ground state.", "The gap of a halide in r²SCAN+rVV10 is typically 25 to 35% too narrow, by our tests."], "structure": {"cell": {"a": 10.502, "b": 6.974, "c": 9.312}, "sites": [["In", "4c", 0.2034, 0.25, 0.2271], ["Ga", "4c", 0.066, 0.25, 0.6861], ["Cl", "4c", 0.2443, 0.25, 0.5659], ["Cl", "4c", 0.3984, 0.25, 0.9509], ["Cl", "8d", 0.0653, 0.5015, 0.826]], "relaxed_in": "r²SCAN+rVV10", "starting_structure": "a calculated one from the Materials Cloud three-dimensional crystals database, as copied in the data set Massive Atomic Diversity"}, "values": {"conductivity_W_per_m_K": null}, "ground_state": {"method": "r²SCAN+rVV10", "program": "our DFT code", "energy_above_hull_meV_per_atom": 0, "magnetic_order": "none"}, "notes_on_the_results": {"notes": ["No conductivity was calculated, since the Boltzmann equation needs every phonon to be real.", "There are imaginary modes at 4 of the 8 wavevectors that were calculated. The lowest calculated mode is 17i cm⁻¹ at q = (1/2, 0, 1/2). It has 53% of its kinetic energy on In and 47% on Cl. So the crystal would probably distort at 0 K, unless zero-point motion prevents it. Heat can make such a structure stable, which harmonic phonons can't show."]}, "run_times": {"this_property": ["Our DFT code, r²SCAN+rVV10 single point (24 atoms, 16 k-points): 20 s on 4 vCPUs (AMD EPYC).", "Our DFT code, r²SCAN+rVV10 single point, 92 runs: from 8 s (24 atoms, 16 k-points) to 31 s (48 atoms, 8 k-points) on 16 vCPUs, summing to 29 min.", "Our DFT code, r²SCAN DFPT permittivity and Born charges with their ground state (24 atoms, 16 k-points, further k-points of its own for the field's response): 40 s on 16 vCPUs (AMD EPYC).", "phonopy, phonon spectrum and thermal properties from given force constants (24 atoms): 6 s on 4 vCPUs (AMD EPYC).", "phonopy, phonon density of states from given force constants (24 atoms): 3 s on 4 vCPUs (AMD EPYC).", "Together these used 8.0 vCPU-hours."]}}